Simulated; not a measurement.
{"formula": "Ba3GeS5", "space_group": "Pnma", "property": "relaxed structure and ground state", "method": {"name": "vdW-DF3-opt2", "program": "VASP 6.6.1", "in_general": "The crystal is relaxed with density functional theory in VASP, a plane-wave PAW code, using vdW-DF3-opt2, a nonlocal van der Waals functional, with spin. DFT starts from a learned potential's guess (PET-MAD or PET-OMat) where that lies near the starting structure, and from the starting structure too where the guess goes far. A few collinear magnetic orders are tried wherever a moment survives, and the relaxation keeps the starting symmetry unless such an order lowers it. All this is at 0 K, for perfectly ordered crystals, without zero-point energy, spin–orbit coupling or a Hubbard U. VASP gives the energies, forces and stresses, and our own optimiser moves the atoms and the cell, with the stress corrected for the finite cutoff."}, "values": {"volume_Å3_per_atom": 27.11, "density_g_per_cm3": 4.39, "formation_energy_eV_per_atom": -1.729, "band_gap_eV": 1.99, "least_direct_gap_eV": 2.08, "magnetic_order": "none"}, "structure": {"cell": {"a": 11.93, "b": 9.551, "c": 8.565}, "sites": [["Ba", "4c", 0.0196, 0.25, 0.1121], ["Ba", "8d", 0.1821, 0.0173, 0.5763], ["Ge", "4c", 0.4004, 0.25, 0.8058], ["S", "4c", 0.2158, 0.25, 0.8485], ["S", "4c", 0.265, 0.25, 0.3177], ["S", "4c", 0.5009, 0.25, 0.0219], ["S", "8d", 0.055, 0.5578, 0.1791]], "relaxed_in": "vdW-DF3-opt2", "starting_structure": "a measured one from the Crystallography Open Database", "before_relaxation": {"space_group": "Pnma", "cell": {"a": 12.053, "b": 9.55, "c": 8.598}, "sites": [["Ba", "4c", 0.0215, 0.25, 0.1114], ["Ba", "8d", 0.1808, 0.0182, 0.5771], ["Ge", "4c", 0.4008, 0.25, 0.805], ["S", "4c", 0.2196, 0.25, 0.851], ["S", "4c", 0.2664, 0.25, 0.3186], ["S", "4c", 0.4972, 0.25, 0.0214], ["S", "8d", 0.0571, 0.5592, 0.1806]]}}, "measured": ["Measured at an unlisted temperature: a = 12.053 Å, b = 9.550 Å and c = 8.598 Å (Pan et al., Journal of Solid State Chemistry, 2014; COD 1562237). The relaxed volume is 1.4% smaller. In the measured cell, the relaxed fractional coordinates put every atom within 0.06 Å of its measured place."], "notes_on_the_results": {"notes": ["Relaxed Ba₃GeS₅: space group Pnma, 36 atoms in the primitive cell, 27.11 Å³ per atom, 4.39 g/cm³", "Neighbours: Ba1 has 8 S at 3.02 to 3.42 Å [BaS₈ triangular dodecahedron]. Ba2 has 9 S at 3.21 to 3.79 Å and 1 Ge at 3.59 Å. Ge has 4 S (3 at 2.20 and 1 at 2.23 Å) [GeS₄ tetrahedron, angles 106 to 114°]. S1, S3 and S4 have 1 Ge at 2.20 to 2.23 Å and 5 Ba at 3.02 to 3.79 Å. S2 has 6 Ba at 3.10 to 3.42 Å.", "Formation energy: −1.729 eV per atom, from bcc Ba (space group Im-3m), Ge (space group Fd-3m) and orthorhombic S₈ (space group Fddd).", "Magnetism: no moments survive from a start with parallel spins.", "Band gap (vdW-DF3-opt2): 1.99 eV, indirect, from Γ to a point near k = (0, 0, 0.42). The least direct gap is 2.08 eV, at a point near k = (0, 0, 0.25). Here k is in the reciprocal axes of the conventional cell."]}, "run_times": {"this_calculation": ["The learned potential PET-MAD, first guess at the structure, which DFT may not use (36 atoms): 13 s on 4 vCPUs (AMD EPYC).", "VASP, vdW-DF3-opt2 single point, 2 runs (36 atoms): 4.1 min (8 k-points, spin-polarised, light settings) and 5.6 min (24 k-points) on 32 vCPUs (AMD EPYC).", "The learned potential PET-OMat, finite-difference Hessian to precondition DFT's relaxation (36 atoms): 11 s on 4 vCPUs (AMD EPYC).", "VASP, vdW-DF3-opt2 relaxation (36 atoms, 8 k-points, 4 steps): 17 min on 32 vCPUs (AMD EPYC).", "VASP, vdW-DF3-opt2 single point with band energies (36 atoms, 12 k-points, bands at 70 k-points): 17 min on 32 vCPUs (AMD EPYC).", "Together these used 23 vCPU-hours."]}}